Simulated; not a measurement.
{"formula": "C7H6ClNO3S", "space_group": "P2_1/c", "property": "effective masses", "method": {"name": "r²SCAN+rVV10 without spin–orbit coupling or phonons, as the bare bands' conductivity masses, averaged over each edge's carriers at 300 K", "program": "The DFT code and BoltzTraP2 26.3.1"}, "notes": ["A carrier's mass is the harmonic mean over directions.", "The distance to the next band is the least at one k-point, among the states within 0.1 eV of the edge.", "A density-of-states mass gives the effective density of states at 300 K, and can lie under the conductivity mass where a band isn't parabolic.", "Values are capped at 50 mₑ. A heavier mass is only rough, and the interpolation's noise can make it far too light."], "caution": "The crystal's structure or ground state is in some doubt; see the notes after the results.", "structure": {"cell": {"a": 12.009, "b": 5.458, "c": 14.33, "beta": 116.82}, "sites": [["C", "4e", 0.0503, 0.1176, 0.3738], ["C", "4e", 0.2657, 0.2608, 0.2817], ["C", "4e", 0.2696, 0.1583, 0.3717], ["C", "4e", 0.3273, 0.3514, 0.731], ["C", "4e", 0.3399, 0.5545, 0.9114], ["C", "4e", 0.3959, 0.5646, 0.771], ["C", "4e", 0.4033, 0.6662, 0.8622], ["H", "4e", 0.0156, 0.1165, 0.2891], ["H", "4e", 0.0766, 0.5641, 0.9079], ["H", "4e", 0.2136, 0.0712, 0.7516], ["H", "4e", 0.3206, 0.2282, 0.1595], ["H", "4e", 0.4422, 0.6518, 0.7302], ["H", "4e", 0.4561, 0.6687, 0.3958], ["O", "4e", 0.1427, 0.555, 0.368], ["O", "4e", 0.2894, 0.5706, 0.0478], ["O", "4e", 0.4158, 0.6543, 0.542], ["N", "4e", 0.3488, 0.6655, 0.0063], ["S", "4e", 0.1853, 0.1758, 0.9299], ["Cl", "4e", 0.0679, 0.7401, 0.098]], "relaxed_in": "r²SCAN+rVV10", "starting_structure": "a measured one from the Crystallography Open Database"}, "values": {"electron_mass_mₑ": 7.5, "electron_masses_by_direction_mₑ": {"at 4° from [10−1]": 4.6, "at 15° from [101]": 9.4, "along b": 13}, "electron_density_of_states_mass_mₑ": 6.2, "effective_density_of_conduction_states_at_300_K_per_cm3": 3.9e+20, "conduction_bottom_at": "Γ", "distance_to_the_next_conduction_band_eV": 0.0, "hole_mass_mₑ": 6.3, "hole_masses_by_direction_mₑ": {"along b": 2.3, "along c": 27, "normal to the bc plane": "over 50"}, "hole_density_of_states_mass_mₑ": 6.6, "effective_density_of_valence_states_at_300_K_per_cm3": 4.2e+20, "valence_top_at": "Γ", "distance_to_the_next_valence_band_eV": 0.0}, "ground_state": {"method": "r²SCAN+rVV10", "program": "dft", "energy_above_hull_meV_per_atom": 473, "magnetic_order": "none"}, "notes_on_the_results": {"notes": ["Holes, whose edge lies at Γ: 2.30 mₑ along b, 27.4 along c and 190 normal to the bc plane, with a harmonic mean of 6.31. Their density-of-states mass, with all bands and valleys, is 6.57 mₑ. At the edge's own wavevector, the next band lies 0.03 eV lower. Among the states within 0.1 eV of the edge, that vertical distance falls to zero.", "The remaining notes are on the crystal's structure and ground state.", "In our tests on crystals of molecules, so narrow a gap in r²SCAN+rVV10 was typically 25 to 40% narrower than HSE06's, which may itself be too narrow."], "on_the_method": {"known_error": "We have no test on crystals of molecules or on bands as narrow as its electrons' and holes', whose masses depend strongly on the functional, and whose real carriers often hop as small polarons."}}, "run_times": {"this_property": ["r²SCAN+rVV10 single point with band energies, 5 runs (76 atoms, 16 k-points): from 16 s (bands at 25 k-points) to 2.7 min (bands at 320 k-points) on 16 vCPUs (Intel Xeon), summing to 6.9 min.", "BoltzTraP2, band interpolation and Boltzmann transport (76 atoms, 8 bands, 266 irreducible k-points): 3 s on 4 vCPUs (AMD EPYC).", "Together these used 1.8 vCPU-hours."]}}